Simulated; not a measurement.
{"formula": "IrPd2Sn4", "space_group": "R-3m", "property": "Mössbauer parameters", "of": {"nucleus": "119Sn"}, "method": {"name": "r²SCAN", "program": "dft", "known_error": "In our tests its isomer shifts missed 27 measured ones by 0.12 mm/s on average, and its splittings were typically a quarter off, and too large for tin(II)."}, "notes": ["The parameters are for atoms at rest. Velocities are for the γ ray of 23.87 keV. The splitting has the sign of eQVzz, for the excited level's tabulated quadrupole moment Q of −132 mb (Stone, IAEA, INDC(NDS)-0833, 2021). A site's number counts its element's sites in the structure's order.", "The isomer shift is against CaSnO₃ or SnO₂, from the density at the nucleus by a straight line that is fitted to the measured shifts of 27 sites. How well it ranks similar crystals hasn't been tested.", "Spin–orbit coupling is left out, which can move the gradients at and beside Ir and Sn. In our tests it moved some heavy elements' by next to nothing, and Bi's in Bi₂Se₃ by over half."], "structure": {"cell": {"a": 4.214, "c": 28.644}, "sites": [["Ir", "3a", 0, 0, 0], ["Pd", "6c", 0, 0, 0.0966], ["Sn", "6c", 0, 0, 0.1986], ["Sn", "6c", 0, 0, 0.3759]], "relaxed_in": "r²SCAN", "starting_structure": "a calculated one from the Alexandria database"}, "values": {"sites": {"Sn1": {"isomer_shift_mm_per_s": 2.15, "quadrupole_splitting_mm_per_s": -0.31, "Vzz_1e21_V_per_m2": 3.73, "asymmetry": 0, "Vzz_axis": "along c (towards a neighbouring Pd)"}, "Sn2": {"isomer_shift_mm_per_s": 1.84, "quadrupole_splitting_mm_per_s": -1.18, "Vzz_1e21_V_per_m2": 14.3, "asymmetry": 0, "Vzz_axis": "along c"}}, "mean_isomer_shift_mm_per_s": 1.99}, "ground_state": {"method": "r²SCAN", "program": "dft", "energy_above_hull_meV_per_atom": 70, "magnetic_order": "none"}, "notes_on_the_results": {"notes": ["By Löwdin's projections, Sn1's valence shell holds 1.47 s and 2.50 p electrons, of which the p orbital along the axis of Vzz holds 0.83 electrons, and the two across it 0.83 each on average; Sn2's valence shell holds 1.47 s and 2.52 p electrons, of which the p orbital along the axis of Vzz holds 0.75 electrons, and the two across it 0.89 each on average. These counts move charge from anions to cations, so they compare only between sites with like neighbours, and to about 0.03 electron. In our tests an imbalance of under 0.2 electron followed the gradient poorly. In a few test crystals an s electron was worth about +3.6 mm/s of shift, and a p electron −0.4."]}, "run_times": {"this_property": ["r²SCAN single point with electric field gradients (7 atoms, 3,267 k-points): 16 s on 16 vCPUs (AMD EPYC).", "r²SCAN single point with electric field gradients (7 atoms, 1,350 k-points): 19 s on 4 vCPUs (AMD EPYC).", "r²SCAN single point (7 atoms, 722 k-points): 20 s on 4 vCPUs (AMD EPYC).", "Together these used 6.9 vCPU-minutes."]}}